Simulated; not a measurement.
{"formula": "AgZnGaS3", "space_group": "Cm", "property": "surface energy and band edges", "of": {"face": "(5 1 -2)", "terminations": ["S, with AgZnGaS2 at 0.19 Å beneath it as cut", "AgZnGaS2, with S at 0.19 Å beneath it as cut"]}, "method": {"name": "r²SCAN on a slab", "program": "dft"}, "notes": ["The slab's two sides differ, so its energy and stress are their means, and any pair of numbers is in the order of the terminations.", "The slab is bare and stoichiometric. A learned potential (PET-OMat) chose its cut.", "The remaining notes are on the crystal's structure and ground state.", "r²SCAN puts Cu's and Ag's filled d levels too high, so such a compound's gap is typically 0.6 to 1.1 eV too narrow, and can close."], "caution": "Some of these results are doubtful; see the notes after them.", "structure": {"cell": {"a": 12.933, "b": 3.798, "c": 5.666, "beta": 115.86}, "sites": [["Ag", "2a", 0, 0, 0], ["Zn", "2a", 0.3326, 0, 0.3155], ["Ga", "2a", 0.6638, 0, 0.6643], ["S", "2a", 0.1777, 0, 0.4378], ["S", "2a", 0.4986, 0, 0.6981], ["S", "2a", 0.8182, 0, 0.0662]], "relaxed_in": "r²SCAN", "starting_structure": "a calculated one, made by putting other elements into a structure from the Materials Project or the Crystallography Open Database and relaxing it with the learned potential PET-OMat", "slab": {"atoms": 54, "thickness_A": 17.6, "surface_cell": {"a": 6.75, "b": 9.48, "gamma": 91.5}}}, "values": {"mean_surface_energy_J_per_m2": null, "ionisation_energy_eV": null, "electron_affinity_eV": null}, "ground_state": {"method": "r²SCAN", "program": "dft", "energy_above_hull_meV_per_atom": 22, "magnetic_order": "none"}, "notes_on_the_results": {"notes": ["As cut, the slab has an electric field inside, from a polar cut or from charge that passes between its sides, and it wasn't relaxed. Another termination of this face needn't have one. Such a field tilts a slab's levels, and makes its energy depend on its thickness. So its figures are unreliable, and none is given as a value.", "The cut breaks 3.1 Ag–S (2.54 to 2.55 Å), 3.1 Ga–S (2.23 to 2.34 Å) and 3.1 Zn–S (2.33 to 2.39 Å) bonds per nm², for the two new faces together."], "on_the_method": {"known_error": "None applies, since it gives no value."}}, "run_times": {"this_property": ["The learned potential PET-OMat, first guess at the structure, which DFT may not use (6 atoms): 8 s on 4 vCPUs (Intel Xeon).", "The learned potential PET-OMat, screening and relaxations of candidate slabs, 5 runs (at most 128 atoms): from 41 s (1 face) to 2.3 min (14 faces) on 16 vCPUs, summing to 5.8 min.", "r²SCAN relaxation in a fixed cell (36 atoms, 6 k-points, cell with vacuum, 5 steps): 55 s on 4 vCPUs (Intel Xeon 6975P-C).", "r²SCAN relaxation in a fixed cell (54 atoms, 6 k-points, cell with vacuum, 5 steps): 38 s on 16 vCPUs (AMD EPYC).", "r²SCAN single point, 10 runs: from 6 s (6 atoms, 104 k-points) to 95 s (24 atoms, 24 k-points, cell with vacuum) on 4 vCPUs, summing to 5.4 min.", "r²SCAN single point, 14 runs: from 26 s (36 atoms, 12 k-points, cell with vacuum) to 4.4 min (72 atoms, 50 k-points, cell with vacuum) on 16 vCPUs (AMD EPYC), summing to 18 min.", "r²SCAN single point with band energies (54 atoms, 8 k-points, bands at 22 k-points, cell with vacuum): 74 s on 16 vCPUs (AMD EPYC).", "r²SCAN single point with band energies, 2 runs (6 atoms, bands at 1 k-point): 10 s (135 k-points) and 13 s (72 k-points) on 4 vCPUs (AMD EPYC).", "HSE06 single point with band energies (6 atoms, 135 k-points, bands at 1 k-point): 27 s on 16 vCPUs (AMD EPYC).", "HSE06 single point (36 atoms, 6 k-points, cell with vacuum): 9.9 min on 16 vCPUs (AMD EPYC).", "Together these used 10 vCPU-hours.", "These runs were for 6 cuts of its faces together."]}}